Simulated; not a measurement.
{"formula": "Mg2TaVO6", "space_group": "R3", "property": "magnetic ordering temperature, exchange couplings and magnons", "method": {"name": "r²SCAN+U (U = 1 eV on V) fit to collinear orders' energies, with a classical Monte Carlo", "program": "The DFT code and UppASD 6.0.2", "known_error": "On oxides and fluorides with a U it was mostly too low, and came within a quarter of the measured ordering temperature for 7 of 9 in our first test but only 1 of 11 in a second, where it gave 0.1 to 2 times the measured one, and it was far too high for a ferromagnetic iodide."}, "notes": ["These values belong to the calculated collinear order, which may well not be the real one, and another order would have others.", "The couplings are from the energies of collinear orders, with the relaxed crystal held. 18 runs were made, in cells of up to 40 atoms. The k-meshes have 24 to 60 points.", "The model leaves out anisotropy, which can hold a collinear order against a small gain.", "The Curie–Weiss temperature is much rougher than an ordering temperature, and can have the wrong sign where couplings compete.", "A coupling's neighbours are the number of such pairs that an atom of its first site has, on average.", "With the same couplings, quantum spins S would have mean-field and Curie–Weiss temperatures (S + 1)/S times as large as these classical ones.", "With a U the couplings and magnons may still be too strong. Classical spins order too low, which can hide that in the temperature.", "The values leave out spin–orbit coupling.", "The remaining notes are on the crystal's structure and ground state.", "In our tests on oxides, the gap in r²SCAN with a U missed measured ones by 0.5 eV on average, and was about as often too wide as too narrow.", "r²SCAN+U can choose the wrong magnetic order, or give one to a crystal that really has none."], "caution": "Some of these results are doubtful; see the notes after them.", "structure": {"cell": {"a": 5.14, "c": 13.871}, "sites": [["Mg", "3a", 0, 0, 0], ["Mg", "3a", 0, 0, 0.4962], ["Ta", "3a", 0, 0, 0.207], ["V", "3a", 0, 0, 0.7078], ["O", "9b", 0.0398, 0.3482, 0.2744], ["O", "9b", 0.0426, 0.6855, 0.776]], "relaxed_in": "r²SCAN+U (U = 1 eV on V)", "starting_structure": "a calculated one from the Alexandria database"}, "values": {"neel_temperature_K": null, "mean_field_temperature_K": null, "curie_weiss_temperature_K": -4.5, "model_keeps_the_order": false, "magnon_bandwidth_meV": null, "mean_spins_with_what_they_induce_μB": {"V": 2.0}, "chief_couplings": [{"pair": "V–V", "distance_Å": 5.14, "neighbours": 6, "spins": "67% opposed", "J_meV": -0.17}, {"pair": "V–V", "distance_Å": 5.49, "neighbours": 6, "spins": "33% opposed", "J_meV": -0.01}, {"pair": "V–V", "distance_Å": 7.52, "neighbours": 6, "spins": "opposed", "J_meV": -0.02}, {"pair": "V–V", "distance_Å": 9.11, "neighbours": 6, "spins": "33% opposed", "J_meV": 0.0}]}, "ground_state": {"method": "r²SCAN+U", "program": "dft", "energy_above_hull_meV_per_atom": 32, "magnetic_order": "antiferromagnetic"}, "notes_on_the_results": {"notes": ["They are fitted to E = −Σ J e·e over pairs of unit vectors, so a positive J favours parallel spins. There are 6 couplings, out to 9.1 Å, which take in those of longer bonds. Of the couplings, 2 are too small to tell from none, and taken as none. The fit misses the energies by 0.00 meV per spin, where those energies span 0.78 meV per spin.", "All of one atom's couplings add up to: V +0.41 meV. In such a sum each counts as positive where it favours this order. In the model, parallel spins lie 0.78 meV per spin above this order, with the structure held.", "Cooled in UppASD, the model ends in a spiral or canted state, 0.05 meV per spin below this order. That gain is 19.4% of the cooled state's energy. In that state the V–V pairs at 5.14 Å that are parallel in this order have a mean cosine of −0.35, and the V–V pairs at 5.14 Å that are opposed in this order have a mean cosine of −0.57.", "In a classical Monte Carlo (UppASD) the cooled state orders at 0.62 K, against 1.9 K in mean field. Since that state isn't the collinear order that was calculated, neither of its temperatures is given as a value. In one direction its order has next to no stiffness, since its layers or chains are hardly coupled or since couplings cancel, and a lone layer or chain of such spins never quite orders. So the Monte Carlo's figure is only an estimate: the temperature at which the order spreads across the finite sample that was simulated, or across one of its layers. Whether and where the real crystal orders would depend on its anisotropy and on quantum fluctuations, which are left out."]}, "run_times": {"this_property": ["r²SCAN+U single point, 16 runs (spin-polarised): from 11 s (20 atoms, 54 k-points) to 59 s (40 atoms, 30 k-points) on 16 vCPUs (AMD EPYC), summing to 9.5 min.", "r²SCAN+U single point, 2 runs (20 atoms, 49 k-points, spin-polarised): 18 to 21 s each on 4 vCPUs (AMD EPYC).", "UppASD, classical Heisenberg Monte Carlo temperature scan with the model's ground state (2 spins and 24 couplings per cell, supercells of some thousands of spins): 33 s on 16 vCPUs (AMD EPYC).", "Together these used 2.7 vCPU-hours."]}}